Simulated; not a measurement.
{"formula": "TaRhGe", "space_group": "F-43m", "property": "large polarons", "method": {"name": "r²SCAN, by Fröhlich's model and Feynman's solution of it, from the band masses, the Born charges and the vibrations at Γ", "program": "dft", "known_error": "In our tests on six simple semiconductors and halides, the electrons' coupling lay within 20% of the value that follows from measurements in five (listed by Devreese, arXiv:cond-mat/0004497) and was half of it in CuCl (whose measured phonon we took from memory), and holes, edges of d or f bands and compounds of Pb, Bi or Po weren't tested."}, "notes": ["Spin–orbit coupling is left out. Where an edge is made of the levels of Ta, other than s levels, it can change that carrier's mass severalfold, and the other values change with the mass.", "Masses are in electron masses, at the polar phonons' energy from each band edge, and α is the Fröhlich coupling. The model leaves out short-range forces, which can trap a carrier whatever its α.", "The remaining notes are on the crystal's structure and ground state.", "In an intermetallic compound, boride, carbide or silicide of a transition metal, the gap in r²SCAN can be too wide as well as too narrow."], "caution": "Some of these results are doubtful; see the notes after them.", "structure": {"cell": {"a": 5.935}, "sites": [["Ta", "4a", 0, 0, 0], ["Rh", "4c", 0.25, 0.25, 0.25], ["Ge", "4b", 0.5, 0.5, 0.5]], "relaxed_in": "r²SCAN", "starting_structure": "a calculated one from the Alexandria database"}, "values": {"electron_frohlich_coupling": 0.184, "electron_polaron_binding_meV": 6.2, "electron_polaron_mass_m_e": 0.28, "hole_frohlich_coupling": null, "hole_polaron_binding_meV": null, "hole_polaron_mass_m_e": null, "mean_longitudinal_polar_phonon_meV": 34}, "ground_state": {"method": "r²SCAN", "program": "dft", "energy_above_hull_meV_per_atom": 0, "magnetic_order": "none"}, "notes_on_the_results": {"notes": ["ε∞ is 17.58 and ε₀ is 25.0, and 1/ε∞ − 1/ε₀, as a mean over directions, is 0.0169. The longitudinal polar modes that screen most lie at about 35 meV.", "Electrons, at X: the conductivity mass is 0.27, and α uses ⟨√m⟩² = 0.29. Summed over the polar modes, α is 0.18, and with a mean phonon of 34 meV the length √(ħ/2mω) is 19.5 Å. The polaron is bound by 6.2 meV, and its mass is 0.28. With the band's anisotropy, the coupling is taken to add to the polaron's mass as α = 0.20 would in a round band. By direction and band, the masses run from about 0.20 to 0.71 or more, so one mass stands for them only roughly.", "Holes, at Γ: the conductivity mass is 1.0, and α uses ⟨√m⟩² = 1.0, over 3 bands. Summed over the polar modes, α is 0.34, and with a mean phonon of 34 meV the length √(ħ/2mω) is 10.4 Å. The polaron is bound by 11.7 meV, and its mass is 1.1. With the band's anisotropy, the coupling is taken to add to the polaron's mass as α = 0.38 would in a round band. By direction and band, the masses run from about 0.25 to 4.2 or more, so one mass stands for them only roughly. None of these numbers for the holes counts as a value, since in r²SCAN another valley at L, or a flat stretch of the band, lies within 0.05 eV of their edge, and the model leaves that out.", "With so narrow a calculated gap, ε∞ and a light band's mass can be far off, and the polarons' values with them."]}, "run_times": {"this_property": ["r²SCAN DFPT Γ-point phonons, permittivity and Born charges with their ground state (3 atoms, 7×7×7 k-mesh, further k-points of its own for the field's response): 30 s on 4 vCPUs (Intel Xeon).", "r²SCAN single point with band energies, 4 runs (3 atoms, 6×6×6 k-mesh): from 6 s (bands at 8 k-points) to 7 s (bands at 49 k-points) on 4 vCPUs (Intel Xeon), summing to 26 s.", "Together these used 3.7 vCPU-minutes."]}}